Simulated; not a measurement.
{"formula": "WSe2", "space_group": "P6_3/mmc", "property": "a first look at the phonon spectrum and its stability", "method": {"name": "harmonic phonons in a learned potential, starting from the crystal as relaxed in r²SCAN+rVV10", "program": "the learned potential PET-OMat", "settings": {"potential": "PET-OMat"}, "run_in": "PET-OMat", "by_quantity": ["highest phonon at Γ without LO–TO splitting: PET-OMat, harmonic, on a structure that the potential relaxed and DFT didn't"], "in_general": "The potential, and not DFT, relaxes the crystal. Force constants come from moving each atom in a supercell. A potential has no electric fields or spins, so the LO–TO splitting is missing. In PET-MAD, 14 of 217 non-magnetic crystals known at room temperature have imaginary modes, and nine in ten of the stable ones' entropies lie within 8% of measured ones (CRC Handbook; Robie and Hemingway, 1995). The potential gives the forces, and no DFT is run. Our own scripts relax the crystal, and find the force constants and frequencies at the calculated wavevectors. phonopy interpolates, and the scripts sum over its modes.", "caveats": ["The potential has no electric fields, so a polar insulator's LO–TO splitting is missing, and the top of its spectrum may be too low. PET-OMat learned no dispersion forces, so the low modes that move whole layers, chains or molecules are unsure."]}, "notes": ["Dispersion: every mode's frequency in cm⁻¹ along three lines from Γ, in the reciprocal axes of the conventional cell, up to the wave that doubles the primitive cell. A point with * is interpolated."], "caution": "Some of these results are doubtful; see the notes after them.", "structure": {"cell": {"a": 3.3, "c": 13.149}, "sites": [["W", "2c", "1/3", "2/3", 0.25], ["Se", "4f", "1/3", "2/3", 0.6233]], "relaxed_in": "r²SCAN+rVV10", "starting_structure": "a measured one from the Crystallography Open Database"}, "values": {"has_no_imaginary_phonon_by_a_learned_potential": false, "lowest_optical_phonon_at_Γ_(negative_if_imaginary)_by_a_learned_potential_in_cm⁻¹": -8, "highest_phonon_at_Γ_without_the_LO_shift_by_a_learned_potential_in_cm⁻¹": 299, "lowest_phonon_among_the_waves_that_double_the_cell_(negative_if_imaginary)_by_a_learned_potential_in_cm⁻¹": -6, "most_imaginary_phonon_(negative_or_0_if_there_is_none)_by_a_learned_potential_in_cm⁻¹": -8, "top_of_the_phonon_spectrum_by_a_learned_potential_in_cm⁻¹": 299, "mean_phonon_frequency_by_a_learned_potential_in_cm⁻¹": null, "ratio_of_the_lowest_phonon_gap's_upper_edge_to_its_lower_(1_if_there_is_no_gap)_by_a_learned_potential": null, "zero-point_energy_by_a_learned_potential_in_meV_per_atom": null, "vibrational_entropy_at_298_K_by_a_learned_potential_in_J/(K·mol_of_atoms)": null, "harmonic_heat_capacity_at_298_K_by_a_learned_potential_in_J/(K·mol_of_atoms)": null}, "notes_on_the_results": {"notes": ["Harmonic phonons in the learned potential PET-OMat, which learned PBE, from moving each atom in a supercell at least 13 Å across. The potential itself relaxed the crystal, to 24.83 Å³ per atom (20% more than in r²SCAN+rVV10, with c 18% longer), and every value here is for that structure, which DFT didn't relax. The potential has no electric fields, so a polar insulator's LO–TO splitting is missing, and the top of its spectrum may be too low. PET-OMat learned no dispersion forces, so the low modes that move whole layers, chains or molecules are unsure.", "Structure as PET-OMat, and not DFT, relaxed it: {\"group\": \"P6_3/mmc\", \"cell\": {\"a\": 3.325, \"c\": 15.564}, \"sites\": [[\"W\", \"2c\", \"1/3\", \"2/3\", 0.25], [\"Se\", \"4f\", \"1/3\", \"2/3\", 0.6421]]} Neighbours: W has 6 Se at 2.55 Å and 6 W at 3.32 Å [WSe₆ trigonal prism]. Se has 3 W at 2.55 Å.", "Stability: there are imaginary modes at 2 of the 8 wavevectors that were calculated. The lowest mode is 8i cm⁻¹ at Γ. It has 54% of its kinetic energy on W and 46% on Se, and moves the atoms mostly along c. So in this potential the crystal would distort at 0 K. A potential can invent such a mode, and only DFT can settle it.", "At Γ the optical modes are at 8i, 3i (×2), 168 (×2), 168 (×2), 238 (×4), 240, 241, 299 and 299 cm⁻¹. No mode elsewhere is higher.", "On the zone's boundary, where a wave doubles the cell, the lowest mode at each point is 6i cm⁻¹ at A, 93 cm⁻¹ at M and 93 cm⁻¹ at L.", "The following don't count as values, since they need every mode to be real. With every imaginary mode, which is 0.1% of all, taken as a real one of the same size, the sums over the zone give a mean frequency of 181 cm⁻¹, a zero-point energy of 33.7 meV per atom, and at 298 K an entropy of 32.0 and a heat capacity of 23.2 J/(K·mol of atoms). The lowest gap in the spectrum runs from 140 to 168 cm⁻¹.", "Along (ζ, 0, 0), ζ = 0: 8i, 3i (×2), 0 (×3), 168 (×2), 168 (×2), 238 (×4), 240, 241, 299, 299; ζ = 1/8*: 17, 19, 38, 38, 63 (×2), 170, 170, 179, 179, 226, 226, 238 (×2), 250, 250, 291, 291; ζ = 1/4: 59, 59, 69, 69, 108, 108, 177 (×2), 199, 199, 214, 214, 237 (×2), 256, 256, 271, 271; ζ = 3/8*: 87 (×2), 99 (×2), 121, 121, 183 (×2), 207, 207, 214, 214, 234 (×2), 253 (×2), 256, 257; ζ = 1/2: 93 (×2), 117, 117, 119, 119, 185, 185, 203, 204, 218 (×2), 233 (×2), 249, 249, 256, 256.", "Along (ζ, ζ, 0), ζ = 0: as above; ζ = 1/6*: 71, 71, 86 (×2), 112, 112, 182, 182, 202, 203, 211 (×2), 238 (×2), 255, 255, 264, 264; ζ = 1/4: 109, 109 (×2), 109, 123, 123, 195, 195, 204, 204, 207, 208, 240 (×2), 245 (×2), 251, 251; ζ = 1/3*: 106 (×2), 122 (×2), 140 (×2), 197 (×2), 202 (×2), 205 (×2), 238 (×2), 243 (×2), 248 (×2); ζ = 1/2: 93 (×2), 117, 117, 119, 119, 185, 185, 203, 204, 218 (×2), 233 (×2), 249, 249, 256, 256.", "Along (0, 0, ζ), ζ = 0: as above; ζ = 1/8*: 8i, 3i (×2), 2i, 1i (×2), 168 (×2), 168 (×2), 238 (×4), 240, 241, 299, 299; ζ = 1/4*: 7i, 3i, 3i (×2), 1i (×2), 168 (×4), 238 (×4), 240, 241, 299, 299; ζ = 3/8*: 7i, 4i, 2i (×2), 2i (×2), 168 (×4), 238 (×4), 240, 240, 299 (×2); ζ = 1/2: 6i (×2), 2i (×4), 168 (×4), 238 (×4), 240 (×2), 299 (×2)."], "on_the_method": {"caveats": ["Stability: there are imaginary modes at 2 of the 8 wavevectors that were calculated.", "The following don't count as values, since they need every mode to be real. With every imaginary mode, which is 0.1% of all, taken as a real one of the same size, the sums over the zone give a mean frequency of 181 cm⁻¹, a zero-point energy of 33.7 meV per atom, and at 298 K an entropy of 32.0 and a heat capacity of 23.2 J/(K·mol of atoms)."]}}, "run_times": {"this_calculation": ["The learned potential PET-OMat, relaxation, and finite-displacement phonons in a supercell (192 atoms, 36 displacements): 21 s on 4 vCPUs (Intel Xeon).", "phonopy, phonon spectrum and thermal properties from given force constants (6 atoms): 1 s on 4 vCPUs (Intel Xeon).", "phonopy, phonon dispersion from given force constants (6 atoms): 1 s on 4 vCPUs (Intel Xeon).", "Together these used 92 vCPU-seconds."]}}